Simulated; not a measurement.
{"material": "amorphous SiO₂/largely crystalline HfO₂ with an oxide layer of 50% Lu and 50% Pa", "family": "dipole layers between amorphous silica and largely crystalline hafnia", "design": {"dopant": "Lu", "codopant": "Pa", "share": 50}, "added_cations_1e14_per_cm2": {"Lu": 3.63, "Pa": 3.63}, "method": "Learned potentials made this structure. NEP89 quenched the two films, and PET-MAD relaxed them, and then, with every mass set to 25 u, melted the middle of the stack at 5000 K, held it at 3200 K for 4.5 ps, cooled it to 1400 K in 9 ps and then to 100 K, and relaxed it. r²SCAN at 500 eV (PAW, Γ point, dipole correction) then relaxed it for up to 12 steps, towards 0.12 eV/Å. Atoms tagged 0 stayed where the potentials put them, and those tagged 2 moved as one body. The undoped stacks' and crystalline oxides' values were calculated beforehand in the DFT code, with the same PAW files. A threshold shift is the vacuum step of a blank, which is the same stack with a layer of HfO₂, less this stack's.", "check_against_measurements": "This method missed its check: for six elements, differences between mean shifts were 0.32 V off, where 0.25 was allowed and predicting no change gives 0.44. That supports a large change's direction, and not its size. The other quantities are unchecked. No measured shift was compared for Lu. No measured shift was compared for Pa.", "limits": "There is no silicon channel, gate metal or fixed charge, and the layer was put at the interface by hand. The potentials have no explicit long-range electrostatics. PET-MAD's energies favour large dipoles more than r²SCAN's do, so it probably exaggerates differences between layers. The slab's free faces can set its gap. The melt's height is fixed by an assumed volume for each oxide, which the added thickness mostly repeats.", "note": "This is one small glass. Its step scatters from glass to glass by 0.6 to 1.2 V, depending on the layer, so only the mean of many is a prediction. A state's shares are as the DFT code divides it among the atoms, and another division would give other shares.", "zero_of_the_shifts": "The blank only adds HfO₂ to HfO₂, which should shift nothing, yet its vacuum step lies 0.26 ± 0.05 V from that of the stack with no layer, for an unknown cause. So the zero of these shifts is unsure by about that much, and those from the blank were mostly more negative than the measured ones.", "threshold_shift_of_all_cells_V": {"mean": 0.011, "standard_error": 0.061, "cells": 128, "mean_from_the_stack_with_no_layer": 0.276}, "r2SCAN": {"vacuum_step_hafnia_less_silica_eV": -1.957, "slab_gap_eV": 3.043, "highest_filled_state_shares": {"O": 0.8, "Si": 0.01, "Hf": 0.0, "Lu": 0.04, "Pa": 0.14}, "lowest_empty_state_shares": {"O": 0.11, "Si": 0.0, "Hf": 0.02, "Lu": 0.0, "Pa": 0.86}, "threshold_shift_V": 0.991, "largest_force_left_eV_per_angstrom": 0.115, "dopants": {"Lu": {"effective_coordination_number": 5.28, "oxygen_bond_angstrom": 2.222, "share_of_its_oxygens_on_Si": 0.64, "share_of_its_oxygens_on_Hf": 0.45}, "Pa": {"effective_coordination_number": 4.82, "oxygen_bond_angstrom": 2.138, "share_of_its_oxygens_on_Si": 0.3, "share_of_its_oxygens_on_Hf": 0.5}}, "Si_O_Si_bridges": 37, "oxygens_on_one_Si": 22, "O_O_bonds": 0}, "HSE06_on_that_structure": {"vacuum_step_hafnia_less_silica_eV": -2.113, "slab_gap_eV": 4.581}, "structure_from_the_learned_potentials": {"cell_angstrom": [10.5, 10.5, 30.0], "elements": "O Si Si Si O O O Si O O O O O O O Si O O Si Si O O Si O O Si O O Si O Si O Si O Si O O O Si O O O O O Si Si O O O Si O O O O Si O O Si O O O O O Si O Si O Si Si Si O O O O Hf O O O Hf Hf O Hf O Hf Hf O O Hf O O O O Hf O O O O Hf Hf O O O Hf O O Hf O O O O Hf O Hf Hf O O Hf Hf Hf O O O O O O O O O Hf O O Hf Hf Hf Hf O O O O Hf O O O O Lu O O Pa Lu O Pa O O Pa O O O O O O Lu Lu Pa O O O O O", "tags": "000101011001010100111011011100010111100000010000100101010111101011000101121212111112222212121112122222221121222112121211212212111121221211222111111111111111111111111111", "positions_angstrom": [[7.743, 0.365, 5.736], [9.655, 6.299, 8.355], [7.18, 1.645, 6.611], [9.848, 7.89, 10.993], [1.966, 5.513, 5.938], [6.018, 5.354, 11.793], [10.245, 7.582, 7.57], [1.704, 9.69, 10.403], [2.096, 0.754, 10.825], [6.762, 8.245, 5.542], [7.498, 1.3, 8.189], [7.187, 9.993, 10.274], [8.402, 5.485, 7.704], [8.49, 8.288, 11.792], [0.429, 5.288, 8.276], [3.164, 8.71, 15.658], [3.124, 0.401, 6.963], [3.268, 7.054, 7.7], [1.75, 9.971, 18.223], [6.059, 4.302, 13.023], [0.221, 7.121, 12.103], [9.973, 4.476, 5.985], [5.045, 6.629, 11.419], [5.91, 7.994, 11.489], [5.882, 6.712, 7.529], [9.219, 2.983, 15.975], [3.664, 1.216, 20.464], [0.242, 2.673, 10.749], [1.796, 0.036, 7.832], [5.55, 1.588, 6.412], [4.544, 6.226, 8.287], [0.154, 9.179, 10.395], [3.195, 3.532, 8.379], [9.36, 6.823, 9.848], [7.302, 6.482, 17.494], [8.804, 6.835, 17.066], [7.611, 4.077, 13.422], [1.057, 1.199, 8.727], [6.973, 10.341, 8.738], [4.412, 6.795, 5.402], [4.245, 4.676, 7.905], [9.366, 8.758, 5.55], [4.045, 2.17, 8.488], [5.54, 2.76, 12.738], [7.913, 9.271, 6.131], [8.308, 4.665, 6.307], [7.144, 5.593, 5.503], [2.264, 9.379, 8.878], [2.491, 3.394, 9.846], [2.872, 6.86, 6.123], [5.365, 10.351, 8.38], [4.602, 6.426, 9.868], [7.734, 9.245, 7.779], [2.355, 9.016, 11.764], [6.051, 6.814, 5.917], [2.091, 3.082, 13.317], [7.751, 3.126, 6.281], [7.065, 9.118, 11.664], [0.881, 0.319, 13.146], [8.796, 0.133, 20.323], [10.238, 4.568, 12.857], [1.903, 3.441, 7.367], [6.828, 10.048, 12.923], [0.908, 4.65, 6.844], [5.156, 4.737, 14.295], [2.321, 10.149, 13.021], [0.64, 10.018, 6.861], [0.274, 8.526, 6.37], [4.538, 0.976, 7.53], [1.504, 2.09, 10.017], [1.712, 7.989, 5.732], [4.656, 9.326, 15.716], [5.259, 1.586, 18.045], [2.129, 5.825, 22.776], [8.84, 2.466, 20.853], [10.102, 2.33, 22.57], [9.462, 4.546, 15.642], [2.13, 9.325, 22.779], [1.781, 2.222, 20.254], [0.086, 6.107, 16.627], [5.925, 4.026, 21.072], [9.287, 6.129, 20.523], [5.838, 1.481, 15.524], [3.596, 9.324, 24.177], [6.26, 0.581, 23.075], [7.375, 2.332, 22.778], [4.847, 5.83, 22.593], [6.26, 7.579, 23.075], [7.328, 6.087, 19.111], [4.89, 0.578, 24.549], [5.393, 4.058, 18.739], [7.706, 4.081, 24.594], [10.441, 9.298, 20.416], [7.41, 2.158, 19.544], [1.338, 4.077, 20.977], [7.372, 9.331, 22.78], [0.12, 9.838, 18.417], [3.595, 2.324, 24.177], [8.852, 2.329, 24.158], [10.145, 7.58, 24.524], [7.704, 0.582, 24.592], [10.101, 5.828, 22.57], [3.594, 5.824, 24.175], [4.847, 9.33, 22.594], [3.816, 6.28, 19.61], [2.064, 2.744, 17.048], [2.447, 7.574, 24.593], [5.162, 9.531, 18.915], [2.448, 4.074, 24.593], [4.891, 7.576, 24.55], [1.016, 0.574, 23.058], [3.833, 6.641, 12.458], [7.169, 9.392, 19.872], [1.016, 4.074, 23.055], [7.519, 10.112, 17.933], [2.447, 0.574, 24.598], [5.843, 3.318, 16.927], [8.852, 5.828, 24.157], [5.732, 10.397, 17.048], [10.305, 2.341, 19.552], [10.146, 4.076, 24.526], [8.726, 8.097, 20.196], [10.143, 0.579, 24.525], [4.891, 4.078, 24.551], [6.068, 7.755, 20.878], [4.848, 2.331, 22.594], [8.615, 4.339, 21.024], [1.994, 1.08, 18.33], [4.117, 9.791, 20.56], [3.309, 7.115, 15.446], [2.13, 2.323, 22.779], [5.605, 5.779, 20.181], [1.015, 7.575, 23.055], [8.851, 9.329, 24.157], [5.456, 2.353, 19.964], [7.374, 5.83, 22.778], [1.409, 4.633, 17.025], [6.059, 0.34, 20.93], [7.706, 7.579, 24.592], [6.26, 4.08, 23.076], [10.101, 9.329, 22.57], [0.967, 0.487, 21.034], [2.376, 9.281, 19.585], [6.601, 5.242, 16.621], [1.987, 7.06, 13.314], [6.274, 7.665, 17.097], [2.466, 1.483, 15.534], [8.976, 5.872, 13.599], [7.23, 1.485, 13.505], [3.921, 3.452, 16.292], [1.881, 5.591, 19.213], [2.707, 3.419, 18.915], [8.822, 1.596, 12.156], [0.03, 2.315, 12.848], [0.624, 7.392, 20.878], [2.349, 9.035, 14.253], [0.321, 6.706, 14.764], [7.389, 6.854, 14.239], [7.932, 2.687, 16.952], [10.234, 5.422, 19.006], [9.107, 1.113, 18.172], [5.456, 6.678, 15.292], [3.817, 2.341, 14.238], [2.326, 9.351, 16.874], [1.382, 7.066, 17.886], [9.023, 2.045, 14.673], [10.469, 2.298, 16.795], [3.66, 0.501, 13.132]]}, "structure_after_r2SCAN": {"cell_angstrom": [10.5, 10.5, 30.0], "elements": "O Si Si Si O O O Si O O O O O O O Si O O Si Si O O Si O O Si O O Si O Si O Si O Si O O O Si O O O O O Si Si O O O Si O O O O Si O O Si O O O O O Si O Si O Si Si Si O O O O Hf O O O Hf Hf O Hf O Hf Hf O O Hf O O O O Hf O O O O Hf Hf O O O Hf O O Hf O O O O Hf O Hf Hf O O Hf Hf Hf O O O O O O O O O Hf O O Hf Hf Hf Hf O O O O Hf O O O O Lu O O Pa Lu O Pa O O Pa O O O O O O Lu Lu Pa O O O O O", "tags": "000101011001010100111011011100010111100000010000100101010111101011000101121212111112222212121112122222221121222112121211212212111121221211222111111111111111111111111111", "positions_angstrom": [[7.743, 0.365, 5.736], [9.655, 6.299, 8.355], [7.18, 1.645, 6.611], [9.826, 7.867, 11.016], [1.966, 5.513, 5.938], [5.913, 5.331, 11.846], [10.245, 7.582, 7.57], [1.717, 9.662, 10.414], [2.14, 0.722, 10.809], [6.762, 8.245, 5.542], [7.498, 1.3, 8.189], [7.168, 9.981, 10.278], [8.402, 5.485, 7.704], [8.447, 8.262, 11.78], [0.429, 5.288, 8.276], [3.027, 8.689, 15.717], [3.124, 0.401, 6.963], [3.268, 7.054, 7.7], [1.582, 9.871, 18.31], [5.962, 4.281, 13.08], [0.146, 7.099, 12.171], [9.973, 4.476, 5.985], [4.985, 6.628, 11.436], [5.862, 7.987, 11.508], [5.882, 6.712, 7.529], [9.121, 2.932, 16.071], [3.481, 1.087, 20.565], [0.285, 2.606, 10.845], [1.796, 0.036, 7.832], [5.55, 1.588, 6.412], [4.544, 6.226, 8.287], [0.167, 9.137, 10.421], [3.195, 3.532, 8.379], [9.367, 6.81, 9.854], [7.182, 6.424, 17.583], [8.687, 6.785, 17.172], [7.513, 4.109, 13.502], [1.057, 1.199, 8.727], [6.973, 10.341, 8.738], [4.412, 6.795, 5.402], [4.245, 4.676, 7.905], [9.366, 8.758, 5.55], [4.045, 2.17, 8.488], [5.462, 2.735, 12.805], [7.913, 9.271, 6.131], [8.308, 4.665, 6.307], [7.144, 5.593, 5.503], [2.264, 9.379, 8.878], [2.482, 3.382, 9.845], [2.872, 6.86, 6.123], [5.365, 10.351, 8.38], [4.584, 6.418, 9.874], [7.734, 9.245, 7.779], [2.338, 9.014, 11.812], [6.051, 6.814, 5.917], [1.997, 3.07, 13.434], [7.751, 3.126, 6.281], [7.033, 9.101, 11.662], [0.83, 0.345, 13.129], [8.618, 0.044, 20.423], [10.137, 4.561, 12.967], [1.903, 3.441, 7.367], [6.823, 10.033, 12.93], [0.908, 4.65, 6.844], [5.032, 4.685, 14.355], [2.263, 10.145, 13.061], [0.64, 10.018, 6.861], [0.274, 8.526, 6.37], [4.538, 0.976, 7.53], [1.524, 2.057, 10.035], [1.712, 7.989, 5.732], [4.5, 9.33, 15.828], [5.065, 1.543, 18.119], [1.891, 5.719, 22.896], [8.628, 2.383, 20.959], [9.864, 2.224, 22.689], [9.37, 4.498, 15.75], [1.892, 9.22, 22.899], [1.594, 2.104, 20.379], [-0.026, 6.04, 16.745], [5.664, 3.924, 21.19], [9.075, 6.035, 20.612], [5.718, 1.494, 15.593], [3.357, 9.218, 24.296], [6.022, 0.475, 23.194], [7.137, 2.226, 22.897], [4.609, 5.724, 22.712], [6.022, 7.473, 23.195], [7.181, 6.026, 19.202], [4.652, 0.472, 24.669], [5.272, 4.0, 18.83], [7.468, 3.975, 24.713], [10.248, 9.193, 20.516], [7.203, 2.063, 19.654], [1.111, 3.956, 21.1], [7.134, 9.225, 22.899], [-0.047, 9.74, 18.517], [3.357, 2.218, 24.296], [8.614, 2.223, 24.277], [9.906, 7.474, 24.644], [7.466, 0.476, 24.712], [9.863, 5.722, 22.689], [3.356, 5.718, 24.294], [4.609, 9.224, 22.713], [3.644, 6.194, 19.748], [1.977, 2.66, 17.173], [2.209, 7.468, 24.712], [5.002, 9.485, 18.983], [2.209, 3.968, 24.712], [4.653, 7.47, 24.669], [0.777, 0.468, 23.177], [3.754, 6.646, 12.461], [6.997, 9.327, 19.963], [0.777, 3.968, 23.174], [7.367, 10.076, 18.031], [2.209, 0.468, 24.717], [5.733, 3.269, 17.012], [8.614, 5.722, 24.277], [5.592, 10.373, 17.139], [10.11, 2.239, 19.684], [9.908, 3.97, 24.645], [8.532, 8.015, 20.304], [9.905, 0.473, 24.645], [4.653, 3.972, 24.67], [5.852, 7.682, 20.975], [4.61, 2.225, 22.713], [8.366, 4.256, 21.126], [1.823, 0.986, 18.43], [3.957, 9.661, 20.638], [3.213, 7.1, 15.465], [1.892, 2.217, 22.898], [5.439, 5.671, 20.252], [0.777, 7.469, 23.174], [8.613, 9.223, 24.277], [5.246, 2.269, 20.049], [7.136, 5.724, 22.897], [1.297, 4.556, 17.238], [5.867, 0.238, 21.047], [7.467, 7.473, 24.711], [6.022, 3.974, 23.195], [9.862, 9.223, 22.689], [0.768, 0.373, 21.152], [2.216, 9.192, 19.666], [6.492, 5.179, 16.708], [1.914, 7.025, 13.376], [6.145, 7.596, 17.182], [2.381, 1.457, 15.634], [8.898, 5.874, 13.681], [7.137, 1.479, 13.546], [3.805, 3.425, 16.384], [1.714, 5.474, 19.361], [2.576, 3.324, 19.095], [8.712, 1.663, 12.196], [-0.07, 2.32, 12.904], [0.433, 7.277, 20.992], [2.24, 9.035, 14.304], [0.256, 6.661, 14.898], [7.286, 6.835, 14.303], [7.828, 2.622, 17.038], [10.058, 5.333, 19.132], [8.98, 1.038, 18.258], [5.376, 6.626, 15.342], [3.715, 2.363, 14.332], [2.137, 9.272, 16.935], [1.252, 6.968, 18.056], [8.945, 2.032, 14.737], [10.362, 2.236, 16.896], [3.585, 0.524, 13.244]]}, "run_times": ["melt and quench of 2 cells with the learned potential PET-MAD, 64 runs (168 atoms): 2,762 to 5,632 s each on 4 vCPUs (AMD EPYC, Intel Xeon).", "r²SCAN relaxation, 128 runs (168 atoms): 359 to 2,607 s each on 16 vCPUs (AMD EPYC, Intel Xeon).", "HSE06 single point, 4 runs (168 atoms): 468 to 1,078 s each on 16 vCPUs (AMD EPYC, Intel Xeon)."]}